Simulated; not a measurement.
{"formula": "KCuFe(PO4)2", "space_group": "P2_1/c", "property": "Bader charges", "method": {"name": "r²SCAN+U (U = 3 eV on Cu and 2.5 eV on Fe), with Bader's analysis of the density", "program": "our DFT code", "known_error": "In our tests on over 100 crystals, our DFT code's and VASP's mean charges of an element differed by 0.01 e in the median, and by about 0.3 e at most, in perchlorates, where our DFT code's match a calculation with all the electrons."}, "notes": ["Sites are numbered by element in the order of the structure's list, and are given only where an element's atoms differ by 0.05 e or more.", "A Bader charge is not an oxidation state: in a salt it's usually smaller, and in an alloy it also counts how the atoms share the space.", "Our own script averages the atoms' charges, and gives any maximum of the density on a bond between two like atoms of a non-metal or metalloid to those atoms.", "The remaining notes are on the crystal's structure and ground state.", "In our tests on ten oxides and oxychlorides of divalent Cu, the gap in r²SCAN with a U missed measured ones by 0.4 eV on average, and was from 1.0 too narrow to 0.4 too wide.", "r²SCAN+U can choose the wrong magnetic order, or give one to a crystal that really has none.", "Where Cu is beyond divalent, the gap and the moments can be false: r²SCAN with a U gave both to LaCuO₃, whose films are paramagnetic metals (Wang et al., arXiv:2504.07369, 2025)."], "values": {"mean_charges_e": {"K": 0.89, "Cu": 1.26, "Fe": 2.07, "P": 3.88, "O": -1.5}, "charges_of_unlike_sites_e": {"O1": -1.51, "O2": -1.5, "O3": -1.51, "O4": -1.48, "O5": -1.49, "O6": -1.53, "O7": -1.48, "O8": -1.48}, "mean_basin_volumes_Å3": {"K": 19.8, "Cu": 10.4, "Fe": 7.6, "P": 2.8, "O": 14.8}}, "structure": {"cell": {"a": 7.986, "b": 9.949, "c": 9.1, "beta": 116.27}, "sites": [["K", "4e", 0.1567, 0.1364, 0.0744], ["Cu", "4e", 0.4226, 0.1205, 0.5524], ["Fe", "4e", 0.2289, 0.6255, 0.2432], ["P", "4e", 0.1198, 0.5869, 0.8503], ["P", "4e", 0.4864, 0.1589, 0.8578], ["O", "4e", 0.0309, 0.5141, 0.2544], ["O", "4e", 0.0995, 0.7072, 0.7391], ["O", "4e", 0.1017, 0.6304, 0.0034], ["O", "4e", 0.3138, 0.5218, 0.8969], ["O", "4e", 0.3424, 0.235, 0.8932], ["O", "4e", 0.3447, 0.6145, 0.4892], ["O", "4e", 0.3908, 0.0368, 0.742], ["O", "4e", 0.459, 0.7464, 0.7585]], "relaxed_in": "r²SCAN+U (U = 3 eV on Cu and 2.5 eV on Fe)", "starting_structure": "a measured one from the Crystallography Open Database"}, "ground_state": {"method": "r²SCAN+U", "program": "our DFT code", "energy_above_hull_meV_per_atom": 0, "magnetic_order": "antiferromagnetic"}, "run_times": {"this_property": ["Our DFT code, r²SCAN+U single point with Bader charges (104 atoms, 36 k-points, spin-polarised): 7.3 min on 16 vCPUs (AMD EPYC)."]}}